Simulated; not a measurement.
{"formula": "Ti3Zn2Al2", "space_group": "Cmmm", "property": "magnetic ground state among collinear orders", "method": {"name": "r²SCAN", "program": "dft", "known_error": "On metals with no moment on V to Ni or in an f shell in our tests, it told rightly whether a magnet has a net moment or is an antiferromagnet in 4 of 7, gave moments to 7 of 18 that have no magnetic order, and made weak magnets' moments several times too large. Its competing phases and elements may have used any of our builds. Put on one zero, their energies agreed within 0.13 meV per atom in nine of ten, but about one magnetic run in fifty ended in another state."}, "notes": ["The moments are spins alone, and a site's is that within a sphere whose radius is about 0.4 of its atom's shortest bond.", "A label such as Ti1 counts that element's sites, in the structure's order.", "r²SCAN can give a metal moments that are too large, or that the real one lacks, and can choose the wrong order."], "caution": "Some of these results are doubtful; see the notes after them.", "structure": {"cell": {"a": 4.156, "b": 18.433, "c": 2.841}, "sites": [["Ti", "2a", 0, 0, 0], ["Ti", "4i", 0, 0.1512, 0], ["Zn", "4j", 0, 0.2847, 0.5], ["Al", "4j", 0, 0.4241, 0.5]], "relaxed_in": "r²SCAN", "starting_structure": "a calculated one from the Alexandria database"}, "values": {"magnetic_order": "antiferromagnetic", "kind_of_order_is_decided_in_this_method": false, "net_moment_μB_per_formula_unit": 0.0, "site_moments_μB": {"Ti1": [0.71, -0.71], "Ti2": [0.17, -0.17]}, "list_of_orders": [{"order": "the ground state's order (spins opposed in all of the Ti1–Ti2 pairs at 2.79 Å, none of the Ti1–Ti1 pairs at 2.84 Å and all at 4.15 Å)", "energy_meV_per_magnetic_atom": -4.5}, {"order": "another order (0.7 μB on only 1/3 of the Ti)", "energy_meV_per_magnetic_atom": -0.5}, {"order": "parallel spins (0.7 μB on only 1/3 of the Ti)", "energy_meV_per_magnetic_atom": 0}]}, "ground_state": {"method": "r²SCAN", "program": "dft", "energy_above_hull_meV_per_atom": 13}, "notes_on_the_results": {"notes": ["By their coarse meshes of k-points, the list's energies can be several meV off.", "The magnetic order is undecided, since the lowest states are too close to rank with confidence. One of them has a net moment of 0.9 μB per formula unit, and the values are for another. Spins are parallel out to 2.84 Å, and opposed in all of the Ti1–Ti1 pairs at 4.16 Å and in all at 5.03 Å. That leaves out the Ti atoms with smaller moments. The spins form alternating (110) layers, 4.1 Å apart.", "This is the lowest state found from 11 collinear starts. The list's distances and energies, per magnetic atom, are from rougher runs with fewer k-points, on the structure relaxed from parallel spins. With the two compared states relaxed and with the full k-points, this state lies 4.0 meV per magnetic atom below parallel spins. The list leaves out further states, from +4.4 up. The atoms that count as magnetic here are 1/3 of the Ti."]}}